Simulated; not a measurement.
{"formula": "CoTiI6", "space_group": "C2/m", "property": "electric field gradients and quadrupole couplings", "method": {"name": "r²SCAN+U+rVV10 (U = 2.3 eV on Co and 1.4 eV on Ti)", "program": "dft", "known_error": "In our tests on 74 crystals, none a known magnet or with a U, 83 quadrupole couplings lay typically 10% from the measured ones, but small ones can be far off, and in four salts with nearly degenerate d orbitals Fe's Mössbauer splittings were mostly 1.6 to 3 times too large."}, "notes": ["The gradients are for atoms at rest. Vzz is the tensor's principal value of largest size. A coupling is the size of eQVzz/h, for the isotope's tabulated quadrupole moment Q (Stone, IAEA, INDC(NDS)-0833, 2021). A site's number counts its element's sites in the structure's order.", "Spin–orbit coupling is left out, which can move the gradients at and beside I. In our tests it moved some heavy elements' by next to nothing, and Bi's in Bi₂Se₃ by over half.", "The gradients are those of the magnetic state, whose order, uneven filling of the orbitals or slight distortion can give a site a gradient or an asymmetry that the structure's symmetry forbids. Where it makes a site's atoms differ, the largest is given. An NQR line leaves out the hyperfine field of that order, which would split it.", "The remaining notes are on the crystal's structure and ground state.", "In our tests on five chlorides and bromides, the gap in r²SCAN with a U was up to 1.5 eV too narrow.", "With spin–orbit coupling a gap in r²SCAN+U+rVV10 is usually too narrow, so it needn't be nearer the real one than the gap without.", "r²SCAN+U+rVV10 can choose the wrong magnetic order, or give one to a crystal that really has none."], "caution": "Some of these results are doubtful; see the notes after them.", "structure": {"cell": {"a": 7.05, "b": 12.239, "c": 6.599, "beta": 89.56}, "sites": [["Co", "2a", 0, 0, 0], ["Ti", "2c", 0, 0, 0.5], ["I", "4i", 0.3174, 0, 0.2553], ["I", "8j", 0.1555, 0.1581, 0.7464]], "relaxed_in": "r²SCAN+U+rVV10 (U = 2.3 eV on Co and 1.4 eV on Ti)", "starting_structure": "a calculated one from the Alexandria database"}, "values": {"sites": {"Co": {"Vzz_1e21_V_per_m2": 8.53, "asymmetry": 0.23, "isotope": "59Co", "quadrupole_coupling_size_MHz": 86.6, "highest_NQR_line_MHz": 18.5}, "Ti": {"Vzz_1e21_V_per_m2": 0.43, "asymmetry": 1.0, "isotope": "49Ti", "quadrupole_coupling_size_MHz": 2.54, "highest_NQR_line_MHz": 0.487}, "I1": {"Vzz_1e21_V_per_m2": -32.9, "asymmetry": 0.65, "Vzz_axis": "along b", "isotope": "127I", "quadrupole_coupling_size_MHz": 548, "highest_NQR_line_MHz": 154}, "I2": {"Vzz_1e21_V_per_m2": -32.2, "asymmetry": 0.58, "Vzz_axis": "at 90° to its shortest bond (to Ti)", "isotope": "127I", "quadrupole_coupling_size_MHz": 536, "highest_NQR_line_MHz": 152}}}, "ground_state": {"method": "r²SCAN+U+rVV10", "program": "dft", "energy_above_hull_meV_per_atom": 25, "magnetic_order": "antiferromagnetic"}, "notes_on_the_results": {"notes": ["By Löwdin's projections, I1's p orbital along the axis of Vzz holds 1.89 electrons, and the two across it 1.70 each on average; I2's p orbital along the axis of Vzz holds 1.89 electrons, and the two across it 1.70 each on average. These counts move charge from anions to cations, so they compare only between sites with like neighbours, and to about 0.03 electron. In our tests an imbalance of under 0.2 electron followed the gradient poorly.", "Where the asymmetry is near 1, Vzz's sign and axis say little.", "The remaining notes are on the crystal's structure and ground state.", "The crystal's structure is within 0.1 Å of space group P-31m.", "The electrons with a U may settle in several states, and this is the lowest that a search found in this cell.", "The ground state's band edges weren't searched for again with spin–orbit coupling, so its gap with that may be too wide."]}, "run_times": {"this_property": ["r²SCAN+U+rVV10 single point with electric field gradients (16 atoms, 80 k-points, spin-polarised): 61 s on 16 vCPUs (Intel Xeon).", "r²SCAN+U+rVV10 single point (16 atoms, 80 k-points, spin-polarised): 93 s on 16 vCPUs (Intel Xeon).", "Together these used 41 vCPU-minutes."]}}